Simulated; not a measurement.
{"material": "AlSb/MgS₀.₄₃₇₅Te₀.₅₆₂₅ on Al₀.₈₇₅Ga₀.₁₂₅Sb(110)", "family": "junctions between semiconductors of different families", "design": {"substrate": "Al0.875Ga0.125Sb", "face": "110", "first": "AlSb", "second": "MgS0.4375Te0.5625"}, "junction": "AlSb/MgS₀.₄₃₇₅Te₀.₅₆₂₅ on Al₀.₈₇₅Ga₀.₁₂₅Sb(110)", "substrate": "Al0.875Ga0.125Sb", "face": "110", "method": "VASP. Each layer is strained to the substrate's lattice and relaxed in r²SCAN+rVV10. Its band edges are HSE06's, plus the shift that spin–orbit coupling gives the valence edge in r²SCAN. A superlattice of the two, relaxed in r²SCAN, lines them up. An alloy's conduction edge is the centre of its lowest unfolded valley. Its valence edge comes from the centre of its cell's three top levels, split again by the standard three-band formula, with its parents' calculated splitting under this strain and the cell's own strength of spin–orbit coupling.", "check_against_measurements": {"summary": "Against 14 measured junctions between families, the barrier for holes missed by 0.38 eV on average and by up to 0.75. Ten have germanium or its tin alloy as one side, six of them from one laboratory, and all ten steps came out too large in size. Only two join a III–V to a II–VI, and both came out about 0.2 eV too small. The other two, with silicon and copper chloride, came out 0.6 eV too small, and silicon-rich layers were left out of these rules after that was seen. Ten were measured on (001), where the offset depends on the interface's make-up, and all were calculated on (110). Barriers for electrons missed by 0.34 on average, their changes were no better than predicting none, and the gaps weren't scored.", "properties": {"barrier for holes": {"bar": "missed, with values 0.38 eV off on average against a bar of 0.34, though its error in a change is 0.17 where predicting no change has 0.49", "least_change_taken_as_resolved": "0.65 eV"}}, "failed": {"barrier for electrons": "an error in a change of 0.34 eV, against a bar of 0.17 and 0.33 for predicting no change"}}, "limits": "The atoms are at rest and the interfaces abrupt. Each layer is taken as coherent and uniform, whether or not it could be grown so. This method's gaps are mostly too small, by up to about 0.3 eV in cubic III–V compounds, 0.5 in cubic II–VI ones and 0.9 in ZnO, so it can close a narrow gap that is really open. Real interfaces between families mix and dope each other, which is left out. Against the centre of the top levels in cells of 256 atoms, in r²SCAN without spin–orbit coupling, an alloy's valence edge was mostly within 0.04 eV, but up to 0.12 too low in alloys of very unlike anions, whose highest, partly localised level lay up to 0.18 above it. The small cell also mixes the valleys, so the conduction edge can lie 0.3 eV above the cell's lowest level, and is then uncertain by about 0.1.", "definition": "A barrier is the step in energy that a carrier meets in passing from the first layer into the second, as the mean of the superlattice's two interfaces. For electrons it is the second layer's conduction edge less the first's, and for holes the first layer's valence edge less the second's.", "barriers_eV": {"HSE06": {"electrons": -0.251, "holes": 1.383}, "HSE06 with spin–orbit coupling": {"electrons": -0.251, "holes": 1.447}}, "alignment_as_calculated": "of type II, with electrons in the second layer and holes in the first, whose edges lie 1.28 eV apart, though its smaller barrier is near enough to zero for the method's error to change the type", "first_layer": {"material": "AlSb", "cell": "four atoms", "unstrained_a_by_Vegards_law_A": 6.165, "mean_strain_in_plane_percent": -0.11, "strain_along_growth_axis_percent": 0.07, "mean_tensile_stress_in_plane_GPa": -0.2, "mean_bond_lengths_A": {"Al–Sb": 2.668}, "band_gap_eV": {"HSE06": 1.739, "HSE06 with spin–orbit coupling": 1.534}, "HSE06_valleys_above_conduction_edge_eV": {"Δ": [0.01, 0.01, -0.0], "X": [0.03, 0.03, 0.02], "L": [0.18, 0.18, 0.17, 0.17], "Γ": [0.5]}, "r2SCAN_splitting_of_top_two_valence_bands_eV": 0.005, "structure_before_relaxing": {"cell_A": [[4.354, 0.0, 0.0], [0.0, 6.158, 0.0], [0.0, 0.0, 4.362]], "symbols": ["Al", "Sb", "Al", "Sb"], "positions_A": [[0.0, 0.0, 1.091], [0.0, 1.54, 3.272], [2.177, 3.079, 3.272], [2.177, 4.618, 1.091]]}, "structure_after_relaxing": {"cell_A": [[4.354, 0.0, 0.0], [0.0, 6.158, 0.0], [0.0, 0.0, 4.362]], "symbols": ["Al", "Sb", "Al", "Sb"], "positions_A": [[0.0, 0.0, 1.091], [0.0, 1.54, 3.272], [2.177, 3.079, 3.272], [2.177, 4.618, 1.091]]}}, "second_layer": {"material": "MgS0.4375Te0.5625", "cell": "one special quasirandom structure of 32 atoms", "unstrained_a_by_Vegards_law_A": 6.1, "mean_strain_in_plane_percent": 0.95, "strain_along_growth_axis_percent": -0.91, "mean_tensile_stress_in_plane_GPa": 1.1, "mean_bond_lengths_A": {"Mg–S": 2.503, "Mg–Te": 2.781}, "band_gap_eV": {"HSE06": 2.87, "HSE06 with spin–orbit coupling": 2.73}, "HSE06_valleys_above_conduction_edge_eV": {"Γ": [0.0], "X": [0.48, 0.48, 0.44], "Δ": [0.65, 0.65, 0.6], "L": [1.23, 1.22, 1.28, 1.28]}, "splitting_of_top_two_valence_bands_from_its_parents_under_this_strain_eV": 0.064, "small_cells_own_highest_level_above_the_valence_edge_eV": 0.06, "structure_before_relaxing": {"cell_A": [[8.709, 0.0, 0.0], [0.0, 12.316, 0.0], [0.0, 0.0, 8.578]], "symbols": ["Mg", "S", "Mg", "S", "Mg", "Te", "Mg", "Te", "Mg", "S", "Mg", "S", "Mg", "Te", "Mg", "S", "Mg", "Te", "Mg", "Te", "Mg", "Te", "Mg", "Te", "Mg", "S", "Mg", "S", "Mg", "Te", "Mg", "Te"], "positions_A": [[0.0, 0.0, 1.072], [0.0, 1.54, 3.217], [2.177, 3.079, 3.217], [2.177, 4.618, 1.072], [0.0, 0.0, 5.361], [0.0, 1.54, 7.506], [2.177, 3.079, 7.506], [2.177, 4.618, 5.361], [0.0, 6.158, 1.072], [0.0, 7.698, 3.217], [2.177, 9.237, 3.217], [2.177, 10.776, 1.072], [0.0, 6.158, 5.361], [0.0, 7.698, 7.506], [2.177, 9.237, 7.506], [2.177, 10.776, 5.361], [4.354, 0.0, 1.072], [4.354, 1.54, 3.217], [6.532, 3.079, 3.217], [6.532, 4.618, 1.072], [4.354, 0.0, 5.361], [4.354, 1.54, 7.506], [6.532, 3.079, 7.506], [6.532, 4.618, 5.361], [4.354, 6.158, 1.072], [4.354, 7.698, 3.217], [6.532, 9.237, 3.217], [6.532, 10.776, 1.072], [4.354, 6.158, 5.361], [4.354, 7.698, 7.506], [6.532, 9.237, 7.506], [6.532, 10.776, 5.361]]}, "structure_after_relaxing": {"cell_A": [[8.709, 0.0, 0.0], [0.0, 12.316, 0.0], [0.0, 0.0, 8.548]], "symbols": ["Mg", "S", "Mg", "S", "Mg", "Te", "Mg", "Te", "Mg", "S", "Mg", "S", "Mg", "Te", "Mg", "S", "Mg", "Te", "Mg", "Te", "Mg", "Te", "Mg", "Te", "Mg", "S", "Mg", "S", "Mg", "Te", "Mg", "Te"], "positions_A": [[0.012, -0.213, 1.252], [0.08, 1.425, 3.135], [1.998, 3.029, 3.023], [2.135, 4.674, 1.163], [0.206, -0.038, 5.135], [0.065, 1.421, 7.523], [2.175, 3.253, 7.675], [2.153, 4.686, 5.266], [0.172, 6.195, 1.253], [0.061, 7.829, 3.12], [2.175, 9.236, 3.173], [2.147, 10.746, 1.176], [0.003, 6.435, 5.152], [0.071, 7.807, 7.551], [2.164, 9.591, 7.508], [2.131, 10.699, 5.242], [4.355, -0.366, 1.141], [4.304, 1.487, 3.161], [6.741, 2.826, 3.194], [6.536, 4.683, 1.141], [4.15, -0.21, 5.299], [4.279, 1.408, 7.54], [6.522, 3.04, 7.466], [6.556, 4.694, 5.25], [4.139, 6.16, 1.279], [4.29, 7.822, 3.13], [6.533, 9.035, 3.006], [6.567, 10.74, 1.192], [4.35, 6.389, 5.147], [4.301, 7.814, 7.557], [6.562, 9.407, 7.687], [6.573, 10.721, 5.238]]}}, "superlattice_before_relaxing": {"cell_A": [[8.709, 0.0, 0.0], [0.0, 12.316, 0.0], [0.0, 0.0, 34.546]], "symbols": ["Al", "Sb", "Al", "Sb", "Al", "Sb", "Al", "Sb", "Al", "Sb", "Al", "Sb", "Al", "Sb", "Al", "Sb", "Al", "Sb", "Al", "Sb", "Al", "Sb", "Al", "Sb", "Al", "Sb", "Al", "Sb", "Al", "Sb", "Al", "Sb", "Al", "Sb", "Al", "Sb", "Al", "Sb", "Al", "Sb", "Al", "Sb", "Al", "Sb", "Al", "Sb", "Al", "Sb", "Al", "Sb", "Al", "Sb", "Al", "Sb", "Al", "Sb", "Al", "Sb", "Al", "Sb", "Al", "Sb", "Al", "Sb", "Mg", "S", "Mg", "S", "Mg", "Te", "Mg", "Te", "Mg", "S", "Mg", "S", "Mg", "Te", "Mg", "S", "Mg", "Te", "Mg", "Te", "Mg", "Te", "Mg", "Te", "Mg", "S", "Mg", "S", "Mg", "Te", "Mg", "Te", "Mg", "S", "Mg", "S", "Mg", "Te", "Mg", "Te", "Mg", "S", "Mg", "S", "Mg", "Te", "Mg", "S", "Mg", "Te", "Mg", "Te", "Mg", "Te", "Mg", "Te", "Mg", "S", "Mg", "S", "Mg", "Te", "Mg", "Te"], "positions_A": [[0.0, 0.0, 1.091], [0.0, 1.54, 3.272], [2.177, 3.079, 3.272], [2.177, 4.618, 1.091], [0.0, 0.0, 5.453], [0.0, 1.54, 7.634], [2.177, 3.079, 7.634], [2.177, 4.618, 5.453], [0.0, 0.0, 9.815], [0.0, 1.54, 11.996], [2.177, 3.079, 11.996], [2.177, 4.618, 9.815], [0.0, 0.0, 14.177], [0.0, 1.54, 16.359], [2.177, 3.079, 16.359], [2.177, 4.618, 14.177], [0.0, 6.158, 1.091], [0.0, 7.698, 3.272], [2.177, 9.237, 3.272], [2.177, 10.776, 1.091], [0.0, 6.158, 5.453], [0.0, 7.698, 7.634], [2.177, 9.237, 7.634], [2.177, 10.776, 5.453], [0.0, 6.158, 9.815], [0.0, 7.698, 11.996], [2.177, 9.237, 11.996], [2.177, 10.776, 9.815], [0.0, 6.158, 14.177], [0.0, 7.698, 16.359], [2.177, 9.237, 16.359], [2.177, 10.776, 14.177], [4.354, 0.0, 1.091], [4.354, 1.54, 3.272], [6.532, 3.079, 3.272], [6.532, 4.618, 1.091], [4.354, 0.0, 5.453], [4.354, 1.54, 7.634], [6.532, 3.079, 7.634], [6.532, 4.618, 5.453], [4.354, 0.0, 9.815], [4.354, 1.54, 11.996], [6.532, 3.079, 11.996], [6.532, 4.618, 9.815], [4.354, 0.0, 14.177], [4.354, 1.54, 16.359], [6.532, 3.079, 16.359], [6.532, 4.618, 14.177], [4.354, 6.158, 1.091], [4.354, 7.698, 3.272], [6.532, 9.237, 3.272], [6.532, 10.776, 1.091], [4.354, 6.158, 5.453], [4.354, 7.698, 7.634], [6.532, 9.237, 7.634], [6.532, 10.776, 5.453], [4.354, 6.158, 9.815], [4.354, 7.698, 11.996], [6.532, 9.237, 11.996], [6.532, 10.776, 9.815], [4.354, 6.158, 14.177], [4.354, 7.698, 16.359], [6.532, 9.237, 16.359], [6.532, 10.776, 14.177], [0.012, 12.103, 18.701], [0.08, 1.425, 20.584], [1.998, 3.029, 20.472], [2.135, 4.674, 18.612], [0.206, 12.278, 22.584], [0.065, 1.421, 24.972], [2.175, 3.253, 25.124], [2.153, 4.686, 22.715], [0.172, 6.195, 18.702], [0.061, 7.829, 20.57], [2.175, 9.236, 20.622], [2.147, 10.746, 18.625], [0.003, 6.435, 22.601], [0.071, 7.807, 25.001], [2.164, 9.591, 24.957], [2.131, 10.699, 22.691], [4.355, 11.95, 18.59], [4.304, 1.487, 20.61], [6.741, 2.826, 20.643], [6.536, 4.683, 18.59], [4.15, 12.106, 22.748], [4.279, 1.408, 24.989], [6.522, 3.04, 24.915], [6.556, 4.694, 22.7], [4.139, 6.16, 18.728], [4.29, 7.822, 20.579], [6.533, 9.035, 20.455], [6.567, 10.74, 18.642], [4.35, 6.389, 22.596], [4.301, 7.814, 25.006], [6.562, 9.407, 25.136], [6.573, 10.721, 22.687], [0.012, 12.103, 27.25], [0.08, 1.425, 29.133], [1.998, 3.029, 29.021], [2.135, 4.674, 27.161], [0.206, 12.278, 31.133], [0.065, 1.421, 33.521], [2.175, 3.253, 33.672], [2.153, 4.686, 31.263], [0.172, 6.195, 27.251], [0.061, 7.829, 29.118], [2.175, 9.236, 29.171], [2.147, 10.746, 27.173], [0.003, 6.435, 31.15], [0.071, 7.807, 33.549], [2.164, 9.591, 33.505], [2.131, 10.699, 31.24], [4.355, 11.95, 27.139], [4.304, 1.487, 29.159], [6.741, 2.826, 29.192], [6.536, 4.683, 27.139], [4.15, 12.106, 31.296], [4.279, 1.408, 33.537], [6.522, 3.04, 33.463], [6.556, 4.694, 31.248], [4.139, 6.16, 27.277], [4.29, 7.822, 29.127], [6.533, 9.035, 29.004], [6.567, 10.74, 27.19], [4.35, 6.389, 31.144], [4.301, 7.814, 33.555], [6.562, 9.407, 33.685], [6.573, 10.721, 31.235]]}, "superlattice_after_relaxing": {"cell_A": [[8.709, 0.0, 0.0], [0.0, 12.316, 0.0], [0.0, 0.0, 34.546]], "symbols": ["Al", "Sb", "Al", "Sb", "Al", "Sb", "Al", "Sb", "Al", "Sb", "Al", "Sb", "Al", "Sb", "Al", "Sb", "Al", "Sb", "Al", "Sb", "Al", "Sb", "Al", "Sb", "Al", "Sb", "Al", "Sb", "Al", "Sb", "Al", "Sb", "Al", "Sb", "Al", "Sb", "Al", "Sb", "Al", "Sb", "Al", "Sb", "Al", "Sb", "Al", "Sb", "Al", "Sb", "Al", "Sb", "Al", "Sb", "Al", "Sb", "Al", "Sb", "Al", "Sb", "Al", "Sb", "Al", "Sb", "Al", "Sb", "Mg", "S", "Mg", "S", "Mg", "Te", "Mg", "Te", "Mg", "S", "Mg", "S", "Mg", "Te", "Mg", "S", "Mg", "Te", "Mg", "Te", "Mg", "Te", "Mg", "Te", "Mg", "S", "Mg", "S", "Mg", "Te", "Mg", "Te", "Mg", "S", "Mg", "S", "Mg", "Te", "Mg", "Te", "Mg", "S", "Mg", "S", "Mg", "Te", "Mg", "S", "Mg", "Te", "Mg", "Te", "Mg", "Te", "Mg", "Te", "Mg", "S", "Mg", "S", "Mg", "Te", "Mg", "Te"], "positions_A": [[0.013, 0.08, 1.236], [-0.002, 1.73, 3.334], [2.177, 3.268, 3.382], [2.181, 4.731, 1.172], [-0.0, 0.176, 5.519], [0.002, 1.707, 7.712], [2.176, 3.254, 7.75], [2.176, 4.793, 5.569], [0.001, 0.176, 9.902], [-0.002, 1.721, 12.079], [2.177, 3.262, 12.125], [2.175, 4.796, 9.934], [0.014, 0.19, 14.262], [0.024, 1.622, 16.499], [2.174, 3.212, 16.492], [2.18, 4.794, 14.331], [0.011, 6.235, 1.243], [-0.003, 7.87, 3.347], [2.175, 9.407, 3.343], [2.18, 10.886, 1.136], [-0.001, 6.333, 5.535], [0.001, 7.877, 7.714], [2.176, 9.42, 7.73], [2.175, 10.944, 5.533], [-0.0, 6.338, 9.892], [-0.004, 7.866, 12.078], [2.176, 9.402, 12.121], [2.175, 10.943, 9.929], [0.003, 6.345, 14.264], [0.014, 7.844, 16.455], [2.164, 9.387, 16.485], [2.181, 10.953, 14.306], [4.34, 0.088, 1.275], [4.354, 1.732, 3.363], [6.53, 3.277, 3.364], [6.527, 4.75, 1.158], [4.353, 0.171, 5.529], [4.351, 1.708, 7.71], [6.531, 3.247, 7.727], [6.531, 4.792, 5.555], [4.351, 0.17, 9.886], [4.355, 1.725, 12.045], [6.531, 3.269, 12.081], [6.532, 4.798, 9.898], [4.34, 0.204, 14.22], [4.328, 1.621, 16.45], [6.531, 3.104, 16.337], [6.527, 4.796, 14.274], [4.342, 6.253, 1.216], [4.356, 7.874, 3.337], [6.533, 9.419, 3.383], [6.527, 10.919, 1.203], [4.354, 6.334, 5.529], [4.352, 7.876, 7.714], [6.532, 9.416, 7.754], [6.532, 10.947, 5.569], [4.353, 6.338, 9.898], [4.357, 7.866, 12.088], [6.531, 9.417, 12.136], [6.532, 10.949, 9.942], [4.35, 6.361, 14.29], [4.338, 7.848, 16.502], [6.542, 9.359, 16.476], [6.527, 10.968, 14.326], [0.006, 12.026, 18.555], [0.078, 1.239, 20.543], [1.997, 2.823, 20.339], [2.151, 4.507, 18.486], [0.211, 12.106, 22.533], [0.065, 1.256, 24.905], [2.173, 3.084, 24.989], [2.159, 4.499, 22.574], [0.195, 6.1, 18.602], [0.066, 7.671, 20.53], [2.176, 9.067, 20.568], [2.147, 10.588, 18.525], [0.009, 6.239, 22.529], [0.058, 7.627, 24.916], [2.143, 9.412, 24.854], [2.14, 10.543, 22.616], [4.353, 11.872, 18.362], [4.299, 1.28, 20.521], [6.731, 2.622, 20.577], [6.553, 4.555, 18.572], [4.163, 11.943, 22.682], [4.286, 1.247, 24.921], [6.528, 2.877, 24.84], [6.548, 4.516, 22.615], [4.154, 6.06, 18.644], [4.291, 7.67, 20.546], [6.535, 8.868, 20.338], [6.562, 10.579, 18.479], [4.344, 6.217, 22.531], [4.292, 7.651, 24.921], [6.555, 9.24, 25.002], [6.579, 10.559, 22.564], [0.006, 11.923, 27.167], [0.072, 1.241, 29.054], [1.994, 2.834, 28.861], [2.151, 4.5, 27.022], [0.201, 12.1, 31.064], [0.024, 1.359, 33.404], [2.173, 3.118, 33.464], [2.146, 4.523, 31.059], [0.192, 6.021, 27.168], [0.062, 7.656, 29.036], [2.173, 9.06, 29.056], [2.144, 10.572, 27.067], [-0.004, 6.243, 31.058], [0.032, 7.621, 33.486], [2.151, 9.398, 33.314], [2.142, 10.541, 31.102], [4.353, 11.78, 27.064], [4.298, 1.294, 29.116], [6.731, 2.645, 29.119], [6.55, 4.509, 27.068], [4.175, 11.929, 31.281], [4.335, 1.365, 33.472], [6.538, 3.07, 33.505], [6.553, 4.525, 31.157], [4.155, 5.991, 27.178], [4.293, 7.653, 29.029], [6.536, 8.864, 28.874], [6.563, 10.565, 27.063], [4.35, 6.19, 31.021], [4.307, 7.628, 33.435], [6.534, 9.26, 33.539], [6.582, 10.545, 31.092]]}, "run_times": ["r²SCAN+rVV10 relaxation of a strained layer in VASP, 2 runs (4 to 32 atoms): 59 to 4,384 s each on 16 vCPUs (AMD EPYC, Intel Xeon).", "r²SCAN and HSE06 levels of a strained layer in VASP, 2 runs (4 to 32 atoms): 74 to 1,260 s each on 16 vCPUs (AMD EPYC, Intel Xeon).", "r²SCAN levels of a strained layer, without and with spin–orbit coupling, in VASP, 2 runs (4 to 32 atoms): 35 to 717 s each on 16 vCPUs (AMD EPYC).", "r²SCAN relaxation of the superlattice in VASP (128 atoms): 3,364 s on 60 vCPUs (AMD EPYC)."]}